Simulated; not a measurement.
{"series": "the step H in the O vacancy + H on a nearby anion → the vacancy + H₂, in a cell of charge +2, at the O vacancy of amorphous SiO₂ in a stack of amorphous SiO₂ on β-Ga₂O₃(-201), by its depth at interface 1, β-Ga₂O₃(-201) under amorphous SiO₂", "what_changes": "its depth, and with it the local bonds and strain, which differ from site to site", "about": "These values are gathered from the members' own records, and the series may have further members that aren't given here. A pair of members is compared in the methods that have both. The methods disagree on it if two put it in opposite orders, each by more than any stated margin, and it's otherwise too close to tell if one is within that margin. Signs are counted likewise. A percentage is null where the mean size is within the margin. Agreement between methods doesn't show that they're right.", "quantities": [{"quantity": "the barrier from the start, in eV", "methods_and_checks": ["Plane-wave PAW DFT, with waves that fade out about a cutoff of 510 eV and end at 561, the one k-point (¼, ¼, ¼) and 0.01 eV of Gaussian smearing. A learned potential proposed each route, and r²SCAN and HSE06 each relaxed its ends and its elastic band, unless a member's note says otherwise. The other hybrids are single points on HSE06's path, and the other functionals on r²SCAN's. Each member has its own lowest route, so the partner atoms can differ, as well as what the series changes. A route has a start and an end. Each is this route's own local minimum, with the reactants or the products side by side, and their lowest form can lie well under it. Against 10 measured activation energies of H₂'s reaction with dangling bonds and of the H's loss, with zero-point terms, HSE06 was 0.35 eV off on average (16% of their size). That missed our marks, but beat predicting no change between like cases. The others' mean misses were: HISS 0.36 eV (17%), r²SCAN 0.39 eV (18%). At the Si and Ge of a channel, its barriers counted from H₂ in the gas were on average 0.33 eV too low (21%), and its energies to free an H atom 0.48 eV too high (18%). Some of the measured barriers count from H₂ dissolved in the oxide, which could move that first error by 0.1 eV (6%) either way. Those are all in Si, SiGe, SiC or SiO₂, and no other material's, passivant's or step's energy was checked. On amorphous SiO₂ on β-Ga₂O₃(-201): In HSE06 the clean stack has filled states on O up to 0.4 eV over the crystal's valence edge, which can take a hole from a defect."], "members": [{"member": "at a depth of -1.0 Å (O124, which was bonded to three Ga and one Si)", "HSE06": 1.51, "HISS": 1.7, "r²SCAN": 1.37}, {"member": "at a depth of 0.4 Å (O185, which was bonded to two Ga and one Si)", "note": "In HSE06 and r²SCAN the program warned that an end may lie above its minimum, which would make the barrier from it too low. In HSE06 the path passes a well of at least 0.51 eV, so it is more than one step, and only one of its tops was climbed. In r²SCAN the path from the start has to climb at least 0.80 eV out of a well past the top, which is more than its barrier. So no rate is given that way. In r²SCAN the path passes a well of at least 0.80 eV, so it is more than one step, and only one of its tops was climbed. In r²SCAN another route's start, with the reactants placed otherwise, lies 0.10 eV under this one's, so the barrier from there is that much higher. In r²SCAN another route's end, with the products placed otherwise, lies 0.30 eV under this one's, so the barrier from there is that much higher.", "HSE06": 0.55, "HISS": 0.63, "r²SCAN": 0.54}], "agreement": {"margin": 0.05, "all methods": {"on_each_member's_sign": {"agree": 2, "disagree": 0}, "on_each_pair's_order": {"agree": 1, "disagree": 0}}, "HISS against HSE06": {"on_each_member's_sign": {"agree": 2, "disagree": 0}, "on_each_pair's_order": {"agree": 1, "disagree": 0}, "mean_difference": 0.135, "mean_absolute_difference_as_percent_of_the_mean_size": 13.1, "mean_absolute_difference_in_changes_between_members_as_percent_of_their_mean_size": 11.5}, "r²SCAN against HSE06": {"on_each_member's_sign": {"agree": 2, "disagree": 0}, "on_each_pair's_order": {"agree": 1, "disagree": 0}, "mean_difference": -0.075, "mean_absolute_difference_as_percent_of_the_mean_size": 7.3, "mean_absolute_difference_in_changes_between_members_as_percent_of_their_mean_size": 13.5}}}, {"quantity": "the reverse barrier, in eV", "methods_and_checks": ["Plane-wave PAW DFT, with waves that fade out about a cutoff of 510 eV and end at 561, the one k-point (¼, ¼, ¼) and 0.01 eV of Gaussian smearing. A learned potential proposed each route, and r²SCAN and HSE06 each relaxed its ends and its elastic band, unless a member's note says otherwise. The other hybrids are single points on HSE06's path, and the other functionals on r²SCAN's. Each member has its own lowest route, so the partner atoms can differ, as well as what the series changes. A route has a start and an end. Each is this route's own local minimum, with the reactants or the products side by side, and their lowest form can lie well under it. Against 10 measured activation energies of H₂'s reaction with dangling bonds and of the H's loss, with zero-point terms, HSE06 was 0.35 eV off on average (16% of their size). That missed our marks, but beat predicting no change between like cases. The others' mean misses were: HISS 0.36 eV (17%), r²SCAN 0.39 eV (18%). At the Si and Ge of a channel, its barriers counted from H₂ in the gas were on average 0.33 eV too low (21%), and its energies to free an H atom 0.48 eV too high (18%). Some of the measured barriers count from H₂ dissolved in the oxide, which could move that first error by 0.1 eV (6%) either way. Those are all in Si, SiGe, SiC or SiO₂, and no other material's, passivant's or step's energy was checked. On amorphous SiO₂ on β-Ga₂O₃(-201): In HSE06 the clean stack has filled states on O up to 0.4 eV over the crystal's valence edge, which can take a hole from a defect."], "members": [{"member": "at a depth of -1.0 Å (O124, which was bonded to three Ga and one Si)", "HSE06": 1.23, "HISS": 1.39, "r²SCAN": 1.2}, {"member": "at a depth of 0.4 Å (O185, which was bonded to two Ga and one Si)", "note": "In HSE06 and r²SCAN the program warned that an end may lie above its minimum, which would make the barrier from it too low. In HSE06 the path passes a well of at least 0.51 eV, so it is more than one step, and only one of its tops was climbed. In r²SCAN the path from the start has to climb at least 0.80 eV out of a well past the top, which is more than its barrier. So no rate is given that way. In r²SCAN the path passes a well of at least 0.80 eV, so it is more than one step, and only one of its tops was climbed. In r²SCAN another route's start, with the reactants placed otherwise, lies 0.10 eV under this one's, so the barrier from there is that much higher. In r²SCAN another route's end, with the products placed otherwise, lies 0.30 eV under this one's, so the barrier from there is that much higher.", "HSE06": 1.07, "HISS": 1.3, "r²SCAN": 1.06}], "agreement": {"margin": 0.05, "all methods": {"on_each_member's_sign": {"agree": 2, "disagree": 0}, "on_each_pair's_order": {"agree": 1, "disagree": 0}}, "HISS against HSE06": {"on_each_member's_sign": {"agree": 2, "disagree": 0}, "on_each_pair's_order": {"agree": 1, "disagree": 0}, "mean_difference": 0.195, "mean_absolute_difference_as_percent_of_the_mean_size": 17.0, "mean_absolute_difference_in_changes_between_members_as_percent_of_their_mean_size": 43.8}, "r²SCAN against HSE06": {"on_each_member's_sign": {"agree": 2, "disagree": 0}, "on_each_pair's_order": {"agree": 1, "disagree": 0}, "mean_difference": -0.02, "mean_absolute_difference_as_percent_of_the_mean_size": 1.7, "mean_absolute_difference_in_changes_between_members_as_percent_of_their_mean_size": 12.5}}}, {"quantity": "the reaction energy, in eV", "methods_and_checks": ["Plane-wave PAW DFT, with waves that fade out about a cutoff of 510 eV and end at 561, the one k-point (¼, ¼, ¼) and 0.01 eV of Gaussian smearing. A learned potential proposed each route, and r²SCAN and HSE06 each relaxed its ends and its elastic band, unless a member's note says otherwise. The other hybrids are single points on HSE06's path, and the other functionals on r²SCAN's. Each member has its own lowest route, so the partner atoms can differ, as well as what the series changes. A route has a start and an end. Each is this route's own local minimum, with the reactants or the products side by side, and their lowest form can lie well under it. Against 10 measured activation energies of H₂'s reaction with dangling bonds and of the H's loss, with zero-point terms, HSE06 was 0.35 eV off on average (16% of their size). That missed our marks, but beat predicting no change between like cases. The others' mean misses were: HISS 0.36 eV (17%), r²SCAN 0.39 eV (18%). At the Si and Ge of a channel, its barriers counted from H₂ in the gas were on average 0.33 eV too low (21%), and its energies to free an H atom 0.48 eV too high (18%). Some of the measured barriers count from H₂ dissolved in the oxide, which could move that first error by 0.1 eV (6%) either way. Those are all in Si, SiGe, SiC or SiO₂, and no other material's, passivant's or step's energy was checked. On amorphous SiO₂ on β-Ga₂O₃(-201): In HSE06 the clean stack has filled states on O up to 0.4 eV over the crystal's valence edge, which can take a hole from a defect."], "members": [{"member": "at a depth of -1.0 Å (O124, which was bonded to three Ga and one Si)", "HISS": 0.3}, {"member": "at a depth of 0.4 Å (O185, which was bonded to two Ga and one Si)", "note": "In HSE06 and r²SCAN the program warned that an end may lie above its minimum, which would make the barrier from it too low. In HSE06 the path passes a well of at least 0.51 eV, so it is more than one step, and only one of its tops was climbed. In r²SCAN the path from the start has to climb at least 0.80 eV out of a well past the top, which is more than its barrier. So no rate is given that way. In r²SCAN the path passes a well of at least 0.80 eV, so it is more than one step, and only one of its tops was climbed. In r²SCAN another route's start, with the reactants placed otherwise, lies 0.10 eV under this one's, so the barrier from there is that much higher. In r²SCAN another route's end, with the products placed otherwise, lies 0.30 eV under this one's, so the barrier from there is that much higher.", "HSE06": -0.52, "HISS": -0.67, "r²SCAN": -0.52}]}]}